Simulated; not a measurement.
{"formula": "GaPSeS3", "space_group": "P1", "property": "point defect", "of": {"defect": "F on S's site", "site": ["S", "1a", 0.5937, 0.6569, 0.7444]}, "method": {"name": "HSE06 supercell at one k-point, with the atoms held where r²SCAN left them after a search in PBEsol, and corrected for its size", "program": "VASP 6.6.1, with our DFT code for the band gap and the permittivities, and pydefect 0.10.1 for the correction", "known_error": "Twenty donors' levels were 0.13 eV from measured ones on average, but the eight deeper than 0.1 eV were 0.3 off and the worst 1.2; it binds localised holes less deeply than our study in r²SCAN, by up to 2 eV in the widest gaps."}, "notes": ["Only the nearest neighbours are listed, so longer bonds may be left out.", "The remaining notes are on the crystal's structure and ground state.", "The gap in r²SCAN is typically 20 to 30% too narrow, by our tests."], "caution": "Some of these results are doubtful; see the notes after them.", "structure": {"cell": {"a": 5.611, "b": 5.718, "c": 5.937, "alpha": 117.49, "beta": 118.06, "gamma": 90.1}, "sites": [["Ga", "1a", 0, 0, 0], ["P", "1a", 0.2567, 0.7616, 0.5057], ["Se", "1a", 0.8854, 0.4092, 0.2509], ["S", "1a", 0.1543, 0.0935, 0.7446], ["S", "1a", 0.3552, 0.8577, 0.2605], ["S", "1a", 0.5937, 0.6569, 0.7444]], "relaxed_in": "r²SCAN", "starting_structure": "a calculated one from the Open Quantum Materials Database"}, "values": {"host_band_gap_eV": 3.14, "stable_charges": [1, -1], "transition_levels": [{"charges": "+1/-1", "above_valence_band_eV": 1.64, "below_conduction_band_eV": 1.5}]}, "ground_state": {"method": "r²SCAN", "program": "our DFT code", "energy_above_hull_meV_per_atom": 3, "magnetic_order": "none"}, "notes_on_the_results": {"notes": ["Charges from +1 to −1 were calculated, in a supercell of 48 atoms whose images lie 11.2 Å apart. There, at one mean-value k-point, away from Γ, VASP relaxed 13 defect structures with PBEsol, and then, with r²SCAN, the best at each charge that the defect held. A relaxation stops, often at its first step in the second functional, once it is predicted to gain under 4 meV more in the first or 8 meV in the second, and that gain is counted. One that runs out of steps may have up to 50 meV left. The size correction (after Kumagai and Oba) uses a static permittivity of 7.6 to 9.2 by axis. Of three sites it is on the one that is lowest at a charge of +1, by 0.05 and 0.06 eV in PBEsol. Its other charges were started only there, and on another site its levels may differ.", "VASP then ran HSE06 on four of the defect's structures and on the perfect cell, with the atoms held. Those are the states that were stable in r²SCAN or might become so, and the hybrid hasn't tested any other charge. The valence-band top is the perfect cell's highest level, moved by r²SCAN's step from its k-point to the true top, and the gap of 3.1 eV is HSE06's by our DFT code.", "As the Fermi level rises through the gap, the defect's charge goes from +1 to −1. (+1/−1) lies 1.64 eV above the valence-band top and 1.50 eV below the conduction-band bottom. It takes more than one electron at once (negative U), and there the charge 0 lies 0.15 eV higher.", "Counting from the valence-band top, the study from r²SCAN's energies, in the same gap, has (+1/0) at 1.45 eV; (0/−1) at 1.62 eV. That study's energy at a charge of 0 isn't plain r²SCAN's, whose self-interaction tends to spread a carrier. The trapped hole's energy is taken from its orbital, as calculated in the same structure without that carrier.", "At a charge of +1, it has 1 P at 1.60 Å, where S had 1 P at 2.05 Å and 1 Ga at 2.31 Å (of which 1 Ga is now 3.65 Å away), and lies 0.6 Å off the site, and one Ga atom has moved 1.1 Å away from the defect's site. At a charge of −1, it has 1 Ga at 1.78 Å, where S had 1 P at 2.05 Å and 1 Ga at 2.31 Å (of which 1 P is now 2.84 Å away), and lies 1.1 Å off the site.", "With self-interaction taken out, the study in r²SCAN traps a hole 1.62 eV from the valence-band top, at a charge of 0. Methods can differ by half an eV or more on such a carrier, even on one structure.", "HSE06 often makes so wide a gap too narrow, by a few tenths of an eV or, in the widest, by over 2 eV, so levels may lie further from one edge or both than is given, and one just inside the true gap may be missed."]}, "run_times": {"this_property": ["Our DFT code, r²SCAN single point (6 atoms, 4×4×4 k-mesh): 14 s on 4 vCPUs (Intel Xeon).", "Our DFT code, HSE06 single point with band energies (6 atoms, 4×4×4 k-mesh, bands at 2 k-points): 35 s on 16 vCPUs (AMD EPYC).", "Our DFT code, r²SCAN single point with band energies (6 atoms, 5×5×5 k-mesh, bands at 4 k-points): 23 s on 4 vCPUs (Intel Xeon).", "Our DFT code, r²SCAN DFPT Γ-point phonons, permittivity and Born charges with their ground state (6 atoms, 120 k-points, further k-points of its own for the field's response): 30 s on 16 vCPUs (AMD EPYC).", "pydefect, finite-size charge corrections, 18 runs: 2 to 5 s each on 4 vCPUs (AMD EPYC), summing to 56 s.", "Its runs, timed or not, include those on the perfect crystal, and the semilocal search for the defect's structures."]}}